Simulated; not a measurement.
{"formula": "Ba(N3)2", "space_group": "P2_1/m", "property": "Raman spectrum", "method": {"name": "harmonic modes at Γ, from force constants, Born charges and Raman tensors by perturbation theory in r²SCAN, with Placzek's formula for a powder's areas at 532 nm and 300 K, off resonance", "program": "The DFT code, with our own scripts for the modes, their symmetries and their areas", "known_error": "In our tests on 40 insulators, half of 110 measured Raman lines were met within 1.4%, and nine in ten within 7%; the line of largest area was the one that is measured strongest in 8 of 10 crystals (whose spectra we took from memory), and no efficiency was set against a measured one."}, "notes": ["Strongest means of largest area. Widths aren't calculated, and a narrow line may stand taller.", "Only a few kinds of bond are examined in naming a mode's motion, so it may also stretch others.", "The remaining notes are on the crystal's structure and ground state.", "r²SCAN makes azides too stable beside N₂. So an azide can seem stable though the real one would release energy by giving off N₂.", "The gap in r²SCAN is typically 20 to 30% too narrow, by our tests."], "caution": "Some of these results are doubtful; see the notes after them.", "values": {"lines_allowed_by_symmetry": 21, "strongest_line_cm-1": 155, "strongest_line_percent_of_area": 17, "strongest_line_efficiency_1e-9_per_cm_per_sr": 250, "total_efficiency_1e-9_per_cm_per_sr": 1500, "lines": [{"frequency_cm-1": 43, "symmetry": "Ag", "area_percent_of_strongest": null, "kinetic_energy_and_motion": "Ba 72%, N 28%"}, {"frequency_cm-1": 53, "symmetry": "Bg", "area_percent_of_strongest": 71, "kinetic_energy_and_motion": "Ba 78%, N 22%"}, {"frequency_cm-1": 96, "symmetry": "Ag", "area_percent_of_strongest": 8, "kinetic_energy_and_motion": "N 89%"}, {"frequency_cm-1": 112, "symmetry": "Ag", "area_percent_of_strongest": 11, "kinetic_energy_and_motion": "Ba 84%, N 16%"}, {"frequency_cm-1": 126, "symmetry": "Bg", "area_percent_of_strongest": 1, "kinetic_energy_and_motion": "N 100%; shifts N₃ groups"}, {"frequency_cm-1": 142, "symmetry": "Ag", "area_percent_of_strongest": 10, "kinetic_energy_and_motion": "N 96%; shifts N₃ groups"}, {"frequency_cm-1": 146, "symmetry": "Bg", "area_percent_of_strongest": 81, "kinetic_energy_and_motion": "N 84%, Ba 16%; turns N₃ groups"}, {"frequency_cm-1": 155, "symmetry": "Ag", "area_percent_of_strongest": 100, "kinetic_energy_and_motion": "N 84%, Ba 16%"}, {"frequency_cm-1": 166, "symmetry": "Ag", "area_percent_of_strongest": 66, "kinetic_energy_and_motion": "N 99%; shifts N₃ groups"}, {"frequency_cm-1": 179, "symmetry": "Ag", "area_percent_of_strongest": 4, "kinetic_energy_and_motion": "N 94%; shifts N₃ groups"}, {"frequency_cm-1": 193, "symmetry": "Ag", "area_percent_of_strongest": 61, "kinetic_energy_and_motion": "N 95%; turns N₃ groups"}, {"frequency_cm-1": 197, "symmetry": "Bg", "area_percent_of_strongest": 5, "kinetic_energy_and_motion": "N 94%; shifts N₃ groups"}, {"frequency_cm-1": 214, "symmetry": "Bg", "area_percent_of_strongest": 95, "kinetic_energy_and_motion": "N 99%; turns N₃ groups"}, {"frequency_cm-1": 649, "symmetry": "Bg", "area_percent_of_strongest": "<1", "kinetic_energy_and_motion": "N 100%; bends N₃ groups"}, {"frequency_cm-1": 653, "symmetry": "Ag", "area_percent_of_strongest": 2, "kinetic_energy_and_motion": "N 100%; bends N₃ groups"}, {"frequency_cm-1": 658, "symmetry": "Ag", "area_percent_of_strongest": "<1", "kinetic_energy_and_motion": "N 100%; bends N₃ groups"}, {"frequency_cm-1": 666, "symmetry": "Bg", "area_percent_of_strongest": "<1", "kinetic_energy_and_motion": "N 100%; bends N₃ groups"}, {"frequency_cm-1": 1382, "symmetry": "Ag", "area_percent_of_strongest": 15, "kinetic_energy_and_motion": "N 100%; stretches N–N symmetrically"}, {"frequency_cm-1": 1396, "symmetry": "Ag", "area_percent_of_strongest": 41, "kinetic_energy_and_motion": "N 100%; stretches N–N symmetrically"}, {"frequency_cm-1": 2102, "symmetry": "Ag", "area_percent_of_strongest": 2, "kinetic_energy_and_motion": "N 100%; stretches N–N antisymmetrically"}, {"frequency_cm-1": 2142, "symmetry": "Ag", "area_percent_of_strongest": 3, "kinetic_energy_and_motion": "N 100%; stretches N–N antisymmetrically"}], "optical_modes_by_where_symmetry_allows_them": {"Raman": "14Ag + 7Bg", "infrared": "6Au + 12Bu"}, "mean_electronic_permittivity": 2.93}, "structure": {"cell": {"a": 5.451, "b": 4.389, "c": 9.632, "beta": 99.26}, "sites": [["Ba", "2e", 0.1723, 0.25, 0.2174], ["N", "2e", 0.1384, 0.25, 0.9033], ["N", "2e", 0.3506, 0.25, 0.8923], ["N", "2e", 0.5613, 0.25, 0.8838], ["N", "2e", 0.709, 0.25, 0.3342], ["N", "2e", 0.7423, 0.25, 0.4576], ["N", "2e", 0.7752, 0.25, 0.5813]], "relaxed_in": "r²SCAN", "starting_structure": "a measured one from the Crystallography Open Database"}, "ground_state": {"method": "r²SCAN", "program": "dft", "energy_above_hull_meV_per_atom": 65, "magnetic_order": "none"}, "notes_on_the_results": {"notes": ["Its lines under 50 cm⁻¹ aren't counted among the strongest, in the shares or in the efficiencies. They lie close to the laser's own line, and their areas go nearly as the inverse square of an unsure frequency. As calculated, and in percent of the strongest line above 50 cm⁻¹, the area is 128 at 43 cm⁻¹.", "The line at 214 cm⁻¹ is 95% as strong as the strongest, so a small error could make them change places.", "In the vibration at 155 cm⁻¹, with the largest move of an atom taken as 0.1 Å, the first-order changes of length include −0.08 to +0.09 Å for Ba–N (2.89 to 3.43 Å long, and changing most at 2.92).", "For the three strongest lines above 50 cm⁻¹, the sites with at least 15% of the kinetic energy are: N3 (26%), N1 (25%), Ba (16%) and N4 (16%) in the Ag line at 155 cm⁻¹; N3 (63%) and N1 (35%) in the Bg line at 214 cm⁻¹; N6 (58%), N4 (24%) and Ba (16%) in the Bg line at 146 cm⁻¹. An element's sites are numbered in the structure's order.", "A separate calculation of its harmonic spectrum, by frozen waves, found no imaginary mode at its own wavevectors."]}, "run_times": {"this_property": ["r²SCAN DFPT Γ-point phonons, permittivity and Born charges with their ground state (14 atoms, 48 k-points, further k-points of its own for the field's response): 17 s on 16 vCPUs (AMD EPYC).", "r²SCAN DFPT Raman tensors and χ⁽²⁾ with their ground state (14 atoms, 24 k-points, 60-point k-mesh for the density and further k-points of its own for the field's response): 37 s on 16 vCPUs (AMD EPYC).", "Together these used 14 vCPU-minutes."]}}